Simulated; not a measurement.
{"formula": "CoP", "space_group": "Pnma", "property": "relaxed structure and ground state", "method": {"name": "optB86b-vdW", "program": "VASP 6.6.1", "in_general": "The crystal is relaxed with density functional theory in VASP, a plane-wave PAW code, using optB86b-vdW, a nonlocal van der Waals functional, with spin. DFT starts from a learned potential's guess (PET-MAD or PET-OMat) where that lies near the starting structure, and from the starting structure too where the guess goes far. A few collinear magnetic orders are tried wherever a moment survives, and the relaxation keeps the starting symmetry unless such an order lowers it. All this is at 0 K, for perfectly ordered crystals, without zero-point energy, spin–orbit coupling or a Hubbard U. VASP gives the energies, forces and stresses, and our own optimiser moves the atoms and the cell, with the stress corrected for the finite cutoff."}, "structure": {"cell": {"a": 5.052, "b": 3.26, "c": 5.518}, "sites": [["Co", "4c", 0.0004, 0.25, 0.1964], ["P", "4c", 0.1924, 0.25, 0.5831]], "relaxed_in": "optB86b-vdW", "starting_structure": "a measured one from the Crystallography Open Database", "before_relaxation": {"space_group": "Pnma", "cell": {"a": 5.076, "b": 3.281, "c": 5.599}, "sites": [["Co", "4c", 0.005, 0.25, 0.2], ["P", "4c", 0.19, 0.25, 0.57]]}}, "values": {"volume_Å3_per_atom": 11.36, "density_g_per_cm3": 6.57, "formation_energy_eV_per_atom": -0.616, "band_gap_eV": 0.0, "magnetic_order": "none"}, "measured": ["Measured at an unlisted temperature: a = 5.076 Å, b = 3.281 Å and c = 5.599 Å (Wyckoff, Crystal Structures, volume 1, 1963; COD 9008928). The relaxed volume is 2.5% smaller. In the measured cell, the relaxed fractional coordinates put every atom within 0.08 Å of its measured place."], "notes_on_the_results": {"notes": ["Relaxed CoP: space group Pnma, 8 atoms in the primitive cell, 11.36 Å³ per atom, 6.57 g/cm³", "Neighbours: Co has 6 P (1 at 2.19, 2 at 2.26 and 3 at 2.34 Å) and 4 Co (2 at 2.59 and 2 at 2.71 Å) [CoP₆ octahedron, angles 72 to 106°]. P has 6 Co (1 at 2.19, 2 at 2.26 and 3 at 2.34 Å).", "Formation energy: −0.616 eV per atom, from ferromagnetic hcp Co (space group P6_3/mmc) and black P (space group Cmce; measured enthalpies usually start from red P or else from white P, which lies higher).", "Magnetism: no moments. No lower state came from starting with parallel or opposed spins.", "Band gap (optB86b-vdW): none, so it is a metal. The density of states at the Fermi level, averaged over about 0.1 eV, is 0.52 per eV per atom."]}, "run_times": {"this_calculation": ["VASP, optB86b-vdW single point, 9 runs (8 atoms): from 38 s (54 k-points, spin-polarised, light settings) to 1.9 min (504 k-points) on 16 vCPUs, summing to 11 min.", "VASP, optB86b-vdW single point, 2 runs (16 atoms, 120 k-points, spin-polarised, light settings): 2.0 to 2.1 min each on 32 vCPUs.", "The learned potential PET-OMat, finite-difference Hessian to precondition DFT's relaxation, 2 runs (8 atoms): 9 to 11 s each on 4 vCPUs (Intel Xeon).", "VASP, optB86b-vdW relaxation, 2 runs (8 atoms, 3 steps): 2.3 min (224 k-points) and 4.6 min (504 k-points) on 16 vCPUs.", "VASP, optB86b-vdW single point with band energies (8 atoms, 504 k-points, bands at 225 k-points): 2.8 min on 16 vCPUs (AMD EPYC).", "Together these used 7.7 vCPU-hours."]}}